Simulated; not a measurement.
{"property": "energy of a planar fault", "host": "GaP", "host_structure": "zinc-blende", "fault": "intrinsic stacking fault on (1 1 1)", "condition": "+3% of normal strain", "series": ["The intrinsic stacking fault on (1 1 1) in zinc-blende GaP, by normal strain"], "definition": "The energy is the excess over the perfect crystal, for each unit of the fault's area. The strain lies along the normal, with the plane's lattice held. Every functional's energy is at r²SCAN's constant normal stress, and counts the work done against that, which is most of the strain's effect, so their agreement on it says little.", "method": "r²SCAN, with plane waves and PAW, in a periodic cell of 28 atoms with no vacuum, and one fault in its 45 Å. The stacking defines the structure, so none was searched for. The atoms and the cell relaxed along the normal, keeping the threefold symmetry. The plane waves faded out smoothly about a cutoff of 360 eV, with Gaussian smearing of 0.01 eV, and energies are taken to zero width. It was relaxed on 7×7×1 k-points, and its energy is on 12×12×1. The DFT code's search for lower electronic states ran on each final structure, and included magnetic ones. HSE06, PBEsol and LDA repeated it as single points on r²SCAN's structures, at 300, 300 and 300 eV. The structures were scaled by 0.998 for PBEsol and 0.989 for LDA, which brings the pure host to that functional's own volume. HSE06 took the coarser mesh, and its energies add r²SCAN's change from that to the finer one. TASK gave band edges alone. There is no spin–orbit coupling, and no vibration or temperature. Neighbours are listed out to 2.88 Å, or to 1.22 times the nearest one's distance if that is more.", "known_errors": "Against measured intrinsic, I2 and single Shockley faults in 20 semiconductors, the median error was 10% (6 mJ/m²) in r²SCAN, 11% in HSE06, 18% in PBEsol and 29% in LDA. r²SCAN missed by a factor of 1.7 to 4.6 in ZnO, where it was low, and in GaN, InN, BeO, ZnS and ZnSe, where it was high. Other stackings' energies weren't checked. Cells half as long again moved 14 faults' energies by 1.2 mJ/m² (0.5%) on average, and at most by 9 (2.5%). The effect of strain or of carriers hasn't been checked against measurements.", "fault_energy_mJ_per_m2": {"r2SCAN": 31.9, "HSE06": 27.0, "PBEsol": 25.9, "LDA": 27.9}, "agreement": "The methods agree on the sign. They span 6, or 21% of their mean size.", "band_edges": {"about": "These are one-electron levels of the repeated cell, with no exciton. Each shift is from the perfect crystal's edge, aligned by the atoms' potentials midway between faults, and a narrowing over the gap means that the bands overlap. r²SCAN looked for the edges at the crystal's valleys and along lines of the plane's zone, and the other functionals took its best k-points, which are in the cell's first two reciprocal vectors. A share is a level's within 4 Å of a fault's middle, where 21% of the atoms lie. A level that the fault binds weakly or repels depends on the faults' spacing, and on the field that their steps of potential leave between them. A shift away from the gap comes from the repetition, and a lone fault has none. Against 12 measured falls of an exciton's energy at stacking faults, HSE06's narrowing had a median error of 23% (0.03 eV). It was within 15% for six of seven faults in 4H-SiC and 78% too large for the (4,1) fault, and 31 to 52% too small in GaN, ZnO and GaAs. Other boundaries' levels weren't checked. Cells half as long again moved five narrowings by 0.02 eV (14%) on average, and more than doubled 3C-SiC's, which is polar.", "HSE06": {"perfect_gap_eV": 2.198, "narrowing_eV": 0.026, "last_filled_level": {"shift_eV": 0.021, "share_near_a_fault": 0.45, "k_in_the_plane": [0.0, 0.0]}, "first_empty_level": {"shift_eV": -0.005, "share_near_a_fault": 0.31, "k_in_the_plane": [0.5, 0.5]}}, "r2SCAN": {"perfect_gap_eV": 1.768, "narrowing_eV": 0.027, "last_filled_level": {"shift_eV": 0.019, "share_near_a_fault": 0.43, "k_in_the_plane": [0.0, 0.0]}, "first_empty_level": {"shift_eV": -0.008, "share_near_a_fault": 0.29, "k_in_the_plane": [0.5, 0.5]}}, "TASK": {"perfect_gap_eV": 2.317, "narrowing_eV": 0.017, "last_filled_level": {"shift_eV": 0.016, "share_near_a_fault": 0.4, "k_in_the_plane": [0.0, 0.0]}, "first_empty_level": {"shift_eV": 0.0, "share_near_a_fault": 0.28, "k_in_the_plane": [0.431, 0.0]}}, "agreement_on_the_narrowing": "The methods agree on the sign. They span 0.01, or 43% of their mean size."}, "rise_in_an_electron's_potential_energy_across_the_fault_towards_the_cation_face_eV": {"r2SCAN": -0.004, "HSE06": 0.005, "PBEsol": -0.007, "LDA": -0.013}, "at_the_fault_r2SCAN": {"energy_for_each_cell_of_the_plane_meV": 25.6, "area_of_that_cell_ang2": 12.87, "on_the_coarser_mesh_mJ_per_m2": 32.0, "expansion_along_the_normal_ang": 0.024, "layers_by_cubic_or_hexagonal_stacking": "cccccchhcccccc", "nearest_inequivalent_atoms": [{"element": "P", "height_ang": -3.67, "stacking": "cubic", "neighbours_ang": "3 Ga at 2.377, 1 Ga at 2.409", "bader_charge_e": -0.92}, {"element": "Ga", "height_ang": -2.84, "stacking": "hexagonal", "neighbours_ang": "3 P at 2.377, 1 P at 2.420", "bader_charge_e": 0.92}, {"element": "P", "height_ang": -0.42, "stacking": "hexagonal", "neighbours_ang": "3 Ga at 2.378, 1 Ga at 2.420", "bader_charge_e": -0.92}, {"element": "Ga", "height_ang": 0.42, "stacking": "hexagonal", "neighbours_ang": "3 P at 2.378, 1 P at 2.420", "bader_charge_e": 0.92}, {"element": "P", "height_ang": 2.84, "stacking": "hexagonal", "neighbours_ang": "3 Ga at 2.376, 1 Ga at 2.420", "bader_charge_e": -0.92}, {"element": "Ga", "height_ang": 3.67, "stacking": "cubic", "neighbours_ang": "3 P at 2.376, 1 P at 2.409", "bader_charge_e": 0.92}]}, "perfect_crystal_r2SCAN": {"space_group": "F-43m (216)", "unstrained_cell_to_which_the_indices_refer": {"a_ang": 5.452, "b_ang": 5.452, "c_ang": 5.452, "alpha": 90.0, "beta": 90.0, "gamma": 90.0}, "bulk_modulus_at_fixed_shape_and_sites_GPa": 88, "unstrained_gap_eV": 1.85, "stress_xx_yy_zz_GPa_tension_positive": [1.0, 1.0, 5.2], "atoms": [{"element": "P", "neighbours_ang": "3 Ga at 2.376, 1 Ga at 2.410", "bader_charge_e": -0.92}, {"element": "Ga", "neighbours_ang": "3 P at 2.376, 1 P at 2.410", "bader_charge_e": 0.92}]}, "structure_r2SCAN": {"space_group": "P3m1 (156)", "cell_ang": [[3.855, 0.0, 0.0], [1.928, 3.339, 0.0], [0.0, 0.0, 45.414]], "atoms_ang": ["Ga 0.000 0.000 -0.012", "P 0.000 0.000 2.398", "Ga 3.855 2.226 3.230", "P 3.855 2.226 5.640", "Ga 1.928 1.113 6.472", "P 1.928 1.113 8.882", "Ga 0.000 0.000 9.714", "P 0.000 0.000 12.124", "Ga 3.855 2.226 12.956", "P 3.855 2.226 15.366", "Ga 1.928 1.113 16.198", "P 1.928 1.113 18.607", "Ga 0.000 0.000 19.442", "P 0.000 0.000 21.863", "Ga 1.928 1.113 22.699", "P 1.928 1.113 25.119", "Ga 0.000 0.000 25.951", "P 0.000 0.000 28.360", "Ga 3.855 2.226 29.191", "P 3.855 2.226 31.602", "Ga 1.928 1.113 32.433", "P 1.928 1.113 34.844", "Ga 0.000 0.000 35.675", "P 0.000 0.000 38.086", "Ga 3.855 2.226 38.917", "P 3.855 2.226 41.328", "Ga 1.928 1.113 42.159", "P 1.928 1.113 44.570"]}, "run_times": ["r²SCAN relaxation of the perfect crystal, in the DFT code (2 atoms): 7 s on 8 vCPUs (AMD EPYC).", "r²SCAN relaxation of a fault, with single points of it and of the perfect crystal, in the DFT code (28 atoms): 172 s on 16 vCPUs (Intel Xeon).", "HSE06 single points on r²SCAN's structures, in the DFT code (28 atoms): 242 s on 16 vCPUs (Intel Xeon).", "PBEsol search for the perfect crystal's volume, in the DFT code (2 atoms): 5 s on 8 vCPUs (AMD EPYC).", "PBEsol single points on r²SCAN's structures, in the DFT code (28 atoms): 71 s on 16 vCPUs (Intel Xeon).", "LDA search for the perfect crystal's volume, in the DFT code (2 atoms): 5 s on 8 vCPUs (AMD EPYC).", "LDA single points on r²SCAN's structures, in the DFT code (28 atoms): 49 s on 16 vCPUs (AMD EPYC).", "TASK single points on r²SCAN's structures, in the DFT code (28 atoms): 130 s on 16 vCPUs (AMD EPYC)."]}